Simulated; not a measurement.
{"formula": "CoTi3Se6", "space_group": "R-3", "property": "orbital make-up of the electronic states", "method": {"name": "r²SCAN, with Löwdin's projections of the states", "program": "our DFT code", "known_error": "In our tests on 61 crystals, our DFT code and VASP agreed within 0.05 eV on a centre and 1 point on a share nine times in ten, but another choice of orbitals often changes a share by 10 to 60% of itself, and typically moves a centre by 0.1 eV, or by 0.3 for an early metal's d and 0.7 for a metal's p."}, "notes": ["Our DFT code projects the states on free atoms' orbitals, made orthogonal by Löwdin's method, and our own script averages over energy, so counts and shares are approximate.", "A shell's centre is the mean energy of the middle 80% of its filled states, over all its element's atoms, and its marks are the means around their 10% and 90% points. Its count includes its share of the bonds, so a formally empty shell has one too.", "Energies are from the Fermi level, and states are counted down to −12 eV, or −17 for Ti 3d and Se 4p. A shell may have gaps between its marks, so its centre is a mean and needn't be a level. Weight in a distant band can pull a mark far out, and the centre too.", "Densities of states are of both spins, and are converged to about 5%, except beside narrow peaks and in dips. Those at the Fermi level are averaged over about 0.1 eV, so beside a steep edge they take in its tail.", "The rest of the states lies in shells that aren't named, such as most elements' outer s, or in no orbital, as between the atoms. Most metals' empty p shells aren't projected on, so their neighbours' counts and shares take in part of that weight.", "These states are calculated without spin–orbit coupling, which would split Se 4p.", "The remaining notes are on the crystal's structure and ground state.", "Without a U, r²SCAN can turn an insulating sulfide or selenide with moments into a metal, as r²SCAN did GaV₄S₈ in our tests, though most such metals had no gap in HSE06 either.", "r²SCAN can give a metal moments that are too large, or that the real one lacks, and can choose the wrong order.", "r²SCAN puts the magnetic metals Cr, Fe and Co too low in energy beside many of their compounds, so this crystal's energy above the hull may be too high."], "values": {"filled_shells": {"Co 3d": {"electrons_per_atom": 7.7, "centre_eV": -2.11, "lower_mark_eV": -4.5, "upper_mark_eV": -0.8}, "Ti 3d": {"electrons_per_atom": 2.8, "centre_eV": -3.05, "lower_mark_eV": null, "upper_mark_eV": -0.6}, "Se 4p": {"electrons_per_atom": 4.6, "centre_eV": -3.71, "lower_mark_eV": -5.6, "upper_mark_eV": -1.7}}, "states_at_the_fermi_level_per_eV_per_atom": 0.44, "mean_states_per_eV_per_atom_in_ranges_from_the_fermi_level": {"−1.5 to 0 eV": 0.44, "−0.3 to 0 eV": 0.29, "0 to 0.3 eV": 0.65, "0 to 1.5 eV": 1.08}, "shares_at_the_fermi_level_percent": {"Ti 3d": 76, "Se 4p": 12, "Co 3d": 7, "the rest": 5}, "states_at_the_fermi_level_per_eV_per_atom_of_its_element": {"Co 3d": 0.31, "Ti 3d": 1.11, "Se 4p": 0.089}}, "structure": {"cell": {"a": 6.197, "c": 17.945}, "sites": [["Co", "3a", 0, 0, 0], ["Ti", "3b", 0, 0, 0.5], ["Ti", "6c", 0, 0, 0.1657], ["Se", "18f", 0.0016, 0.333, 0.4149]], "relaxed_in": "r²SCAN", "starting_structure": "a calculated one from the Open Quantum Materials Database"}, "ground_state": {"method": "r²SCAN", "program": "our DFT code", "energy_above_hull_meV_per_atom": 6, "magnetic_order": "antiferromagnetic"}, "notes_on_the_results": {"notes": ["Part of Ti 3d lies far down, among the s bands, which pull its lower mark down to −7.3 eV, so that isn't given as a value.", "Within 1.5 eV of the Fermi level the density of states, per eV and atom and averaged over about 0.1 eV, is highest (1.88) at +1.10 eV. Within 1.5 eV of the Fermi level it is lowest (0.096) at −0.40 eV."]}, "run_times": {"this_property": ["Our DFT code, r²SCAN single point with density of states (20 atoms, 168 k-points, 924-point k-mesh for the density of states, spin-polarised): 4.7 min on 16 vCPUs (AMD EPYC)."]}}